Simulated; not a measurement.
{"formula": "SnO", "space_group": "P4/nmm", "property": "a dopant's or impurity's charge states, levels and formation energy", "of": {"defect": "Si on Sn's site"}, "series": ["Guests on Sn's site in SnO (P4/nmm)", "Si on Sn's site in different crystals"], "results": {"r²SCAN+rVV10": {"method": {"name": "r²SCAN+rVV10 supercell at one k-point, searched from several starting structures in PBEsol, corrected for its size, and set against HSE06's band edges, with the energies of the states that are stable or nearly so from a larger supercell of 100 atoms at four k-points", "program": "VASP 6.6.1 for the supercells and the alignment of the band edges, and our DFT code for the host's permittivities, gap in HSE06 and competing phases, with our own scripts for the search, the relaxations and the size correction", "known_error": "As it's run here, against 16 measured levels of s and p elements on a site (12 in Si or Ge), this method was 0.09 eV off on average, or 7% of the gap (34% at worst), where guessing mid-gap is 31% off. That passed our mark. It gave no value for 2 more. For impurities of all sorts it missed our pass mark in Ge, since it lacked over a fifth of the levels and it often mistook the change from one guest to another: 29 levels were 24% of the gap off on average, and mostly too high. The tests of the method as it's run here weren't blind: the calculation, and our rules for which values count, were refined after results on those cases had been seen, though nothing was fitted to them. Formation energies were checked only for 8 interstitial 3d metals in Si, and were 0.43 eV (16%) from measured ones on average, and mostly too low.", "formation_energies": "They are VASP's, all raised by 0.02 eV, which is our DFT code's difference from it on single points at a charge of +1, each with its own elements. That is because VASP's PAW files here are lighter."}, "values": {"host_band_gap_in_HSE06_eV": 0.27, "stable_charges": [1, 0], "further_charges_may_be_stable": true, "transition_levels": [{"charges": "+1/0", "above_valence_band_eV": null, "below_conduction_band_eV": null}], "formation_energy_with_fermi_level_at_valence_band_top_eV": {"+2": 3.27, "+1": 3.21, "0": null}, "formation_energy_with_fermi_level_in_mid_gap_eV": 3.34, "growth_for_these_energies": {"favours_the_defect": "most", "chemical_potentials_from_elements_at_0_K_eV": {"Si": -3.29, "Sn": 0.0}, "in_equilibrium_with": ["the phases into which the crystal would decompose, in its place", "solid SnO₂ from the Materials Project", "solid SiO₂ from the Materials Project"]}, "unpaired_electrons": {"+1": 1}}, "bader_charges": {"method": "Bader's partition of r²SCAN+rVV10's density in our DFT code, on VASP's structures and spins, in units of e. They are usually much smaller than formal charges.", "by_the_cell's_charge": {"+1": {"guest": 2.45, "atom_that_it_replaces": 1.33, "nearest_neighbours": [{"element": "O", "count": 4, "mean_charge": -1.47, "in_the_perfect_crystal": -1.33}]}}}, "second_code": {"method": "Our DFT code repeated the stable states in r²SCAN+rVV10 as single points on VASP's structures and spins, with its own PAW files and its own energies of the elements. It then searched each for a lower electronic state, with the spin free and the atoms held. The structures, the band edges, any change in a larger supercell and any hydrogen-like estimate are taken from the first calculation, so those aren't checked.", "formation_energy_from_the_elements_in_mid_gap": {"VASP_eV": 0.03, "dft_eV": 0.05}, "search_by_charge": {"+1": "It found no state more than 0.05 eV lower."}}}, "HSE06": {"method": {"name": "HSE06 supercell at one k-point, with the atoms relaxed from where r²SCAN+rVV10 left them after a search in PBEsol, and corrected for its size, with r²SCAN+rVV10's changes of energy in a larger supercell of 100 atoms at four k-points", "program": "Our DFT code, after the semilocal runs in VASP 6.6.1, with our own scripts for the search, the relaxations and the size correction", "known_error": "As it's run here, against 18 measured levels of s and p elements on a site (13 in Si or Ge), this method was 0.08 eV off on average, or 9% of the gap (36% at worst), and mostly too high, where guessing mid-gap is 32% off. That passed our mark. For impurities of all sorts it missed our pass mark in Ge, since it lacked over a fifth of the levels and it often mistook the change from one guest to another: 30 levels were 24% of the gap off on average, and mostly too high. The tests of the method as it's run here weren't blind: the calculation, and our rules for which values count, were refined after results on those cases had been seen, though nothing was fitted to them."}, "values": {"host_band_gap_eV": 0.33, "stable_charges": [2, 1, 0], "transition_levels": [{"charges": "+2/+1", "above_valence_band_eV": 0.21, "below_conduction_band_eV": 0.12}, {"charges": "+1/0", "above_valence_band_eV": 0.26, "below_conduction_band_eV": 0.07, "doubt": "One of its states may have a widely spread carrier, so it is less sure"}]}}, "DD-RSH-CAM": {"method": {"name": "DD-RSH-CAM supercell at one k-point, with the atoms relaxed from where r²SCAN+rVV10 left them after a search in PBEsol, and corrected for its size, with r²SCAN+rVV10's changes of energy in a larger supercell of 100 atoms at four k-points", "program": "Our DFT code, after the semilocal runs in VASP 6.6.1, with our own scripts for the search, the relaxations and the size correction", "known_error": "As it's run here, against 16 measured levels of s and p elements on a site (13 in Si or Ge), this method was 0.10 eV off on average, or 10% of the gap (42% at worst), and mostly too high, where guessing mid-gap is 31% off. That passed our mark. It gave no value for 2 more. For impurities of all sorts it missed our pass mark in Ge, since it lacked over a fifth of the levels and it often mistook the change from one guest to another: 30 levels were 23% of the gap off on average, and mostly too high. The tests of the method as it's run here weren't blind: the calculation, and our rules for which values count, were refined after results on those cases had been seen, though nothing was fitted to them."}, "values": {"host_band_gap_eV": 0.56, "stable_charges": null, "transition_levels": [{"charges": "+2/0", "above_valence_band_eV": null, "below_conduction_band_eV": null}]}}}, "agreement": "The functionals r²SCAN+rVV10 and HSE06 agree that this defect can turn positive (a donor level), but not on its charges: in r²SCAN+rVV10 it is stable at a charge of +1 and 0; in HSE06 at +2, +1 and 0. A level counts here however deep it is, and needn't dope the crystal. Further charges may be stable in r²SCAN+rVV10. The defect has no settled list of charges in DD-RSH-CAM. No level has a value in two of them. Levels that aren't settled in r²SCAN+rVV10 and DD-RSH-CAM are left out of this comparison, and may differ more. These results aren't independent: the hybrids start from r²SCAN+rVV10's structures and spins, or from each other's, and try no other charge, and r²SCAN+rVV10 takes HSE06's band edges.", "formation_energy_from_the_elements_in_mid_gap": {"about": "The guest comes from its element at 0 K, and any atom that it replaces returns to its own, so no compound limits their chemical potentials. The Fermi level is in the middle of HSE06's gap, and each method has its own lowest charge there. The elements have r²SCAN's structures and magnetic orders in each method, but for weak moments and moves worth under 0.05 eV, and any change that r²SCAN found in a larger supercell is added in each. Unless it's noted otherwise, the r²SCAN and rev-vdW-DF2 values are VASP's, shifted by our DFT code's difference from it on single points in r²SCAN. The HSE06 value comes from the same code and supercells as its levels, with no dispersion forces. The rev-vdW-DF2 value comes from single points in VASP on r²SCAN's structures and spins, at each charge within 0.5 eV of the lowest in r²SCAN. HSE06's and rev-vdW-DF2's formation energies haven't been checked against measurements. The charge in mid-gap is +1 in r²SCAN+rVV10, +2 in HSE06, 0 in rev-vdW-DF2.", "r²SCAN+rVV10": {"program": "VASP, shifted towards our DFT code", "charge": 1, "energy_eV": 0.05}, "HSE06": {"program": "our DFT code", "charge": 2, "energy_eV": -0.22, "by_charge_with_fermi_level_at_valence_band_top_eV": {"+2": -0.55, "+1": -0.34, "0": -0.08}}, "rev-vdW-DF2": {"program": "VASP, shifted towards our DFT code", "charge": 0, "energy_eV": 0.03}, "agreement": {"on_the_sign": "too near zero to tell", "spread_eV": 0.27}}, "explaining_quantities": {"about": "These are for the first supercell, and the charges that came out stable, except those whose energy is only an estimate. Each functional relaxes from the last one's structure, and stops once it's predicted to gain under 8 meV more (16 in r²SCAN, after its first step), so distances may be a few hundredths of an Å off its own minimum, or still the last one's. One k-point can split bonds that should be equal, by as much as 6% for a soft centre in a narrow gap, and so a splitting of that size doesn't show a real distortion. A guest's move off its site may be false too. Orbitals are Kohn–Sham ones at the supercell's one k-point, which misses the band edges, and count from that functional's own valence-band top with no correction for the cell's charge, so they aren't transition levels. The nearest atoms needn't all be bonded.", "host_band_edges_on_r²SCAN+rVV10's_structure_with_the_mean_potentials_aligned": {"r²SCAN+rVV10": {"valence_band_top_eV": 0.0, "conduction_band_bottom_eV": 0.03}, "HSE06": {"valence_band_top_eV": -0.16, "conduction_band_bottom_eV": 0.11}}, "host_static_permittivity_in_r²SCAN_principal_values": [12.6, 22.2, 22.2], "r²SCAN+rVV10": {"moments_and_shares": "within VASP's atomic spheres", "nearest_atoms_of_the_replaced_atom_Å": {"O": [2.22, 2.22, 2.22, 2.22]}, "by_charge": {"+1": {"nearest_atoms_Å": {"O": [1.78, 1.78, 1.8, 1.8]}, "guest_off_its_site_Å": 0.63, "largest_move_of_a_host_atom_Å": 0.19, "the_cell's_moment_μB": 1, "moment_on_the_guest_μB": 0.21, "highest_filled_orbital": {"eV": -0.21, "percent_on_the_guest": 6}, "lowest_empty_orbital": {"eV": 0.77, "percent_on_the_guest": 10}}}}, "HSE06": {"moments_and_shares": "Hirshfeld's and Voronoi's, in our DFT code", "nearest_atoms_of_the_replaced_atom_Å": {"O": [2.21, 2.21, 2.21, 2.21]}, "by_charge": {"+2": {"nearest_atoms_Å": {"O": [1.68, 1.69, 1.69, 1.69]}, "guest_off_its_site_Å": 1.26, "largest_move_of_a_host_atom_Å": 0.33, "the_cell's_moment_μB": 0, "highest_filled_orbital": {"eV": -0.49, "percent_on_the_guest": 1}, "lowest_empty_orbital": {"eV": 1.24, "percent_on_the_guest": 6}}, "+1": {"nearest_atoms_Å": {"O": [1.77, 1.77, 1.78, 1.78]}, "guest_off_its_site_Å": 0.64, "largest_move_of_a_host_atom_Å": 0.21, "the_cell's_moment_μB": 1, "moment_on_the_guest_μB": 0.5, "highest_filled_orbital": {"eV": -0.23, "percent_on_the_guest": 13}, "lowest_empty_orbital": {"eV": 1.16, "percent_on_the_guest": 16}}, "0": {"nearest_atoms_Å": {"O": [1.74, 1.75, 1.76, 2.76]}, "guest_off_its_site_Å": 0.42, "largest_move_of_a_host_atom_Å": 0.45, "the_cell's_moment_μB": 0, "highest_filled_orbital": {"eV": -0.16, "percent_on_the_guest": 13}, "lowest_empty_orbital": {"eV": 1.45, "percent_on_the_guest": 2}}}}, "DD-RSH-CAM": {"moments_and_shares": "Hirshfeld's and Voronoi's, in our DFT code", "nearest_atoms_of_the_replaced_atom_Å": {"O": [2.2, 2.2, 2.2, 2.2]}, "by_charge": {"+2": {"is_settled": false, "nearest_atoms_Å": {"O": [1.67, 1.67, 1.67, 1.68]}, "guest_off_its_site_Å": 1.25, "largest_move_of_a_host_atom_Å": 0.35, "the_cell's_moment_μB": 0, "highest_filled_orbital": {"eV": -0.47, "percent_on_the_guest": 1}, "lowest_empty_orbital": {"eV": 1.47, "percent_on_the_guest": 6}}, "0": {"is_settled": false, "nearest_atoms_Å": {"O": [1.71, 1.72, 1.74, 2.83]}, "guest_off_its_site_Å": 0.46, "largest_move_of_a_host_atom_Å": 0.48, "the_cell's_moment_μB": 0, "highest_filled_orbital": {"eV": -0.12, "percent_on_the_guest": 15}, "lowest_empty_orbital": {"eV": 1.68, "percent_on_the_guest": 2}}}}}, "structure": {"host": {"relaxed_in": "r²SCAN+rVV10", "relaxed_by": "our DFT code", "origin_choice": 2, "cell": {"a": 3.795, "c": 4.767}, "sites": [["Sn", "2c", 0.25, 0.25, 0.2403], ["O", "2a", 0.75, 0.25, 0]], "starting_structure": "a measured one from the Crystallography Open Database"}, "defect_in_r²SCAN+rVV10": {"supercell_vectors_Å": [[7.589, -3.795, 4.767], [3.795, 7.589, -4.767], [-3.795, 7.589, 4.767]], "the_16_nearest_atoms_from_the_guest_by_charge_Å": {"+1": [["O", 0.01, 1.71, -0.52], ["O", -0.01, -1.71, -0.52], ["O", -1.73, 0.01, -0.49], ["O", 1.72, -0.01, -0.51], ["Sn", 1.91, 1.91, -1.7], ["Sn", -1.93, -1.9, -1.7], ["Sn", -1.93, 1.91, -1.69], ["Sn", 1.92, -1.92, -1.7], ["Sn", 0.0, -3.78, 0.65], ["Sn", 3.78, 0.0, 0.65], ["Sn", 0.0, 3.79, 0.65], ["Sn", -3.82, 0.01, 0.66], ["Sn", 1.86, 1.86, 3.07], ["Sn", 1.83, -1.9, 3.1], ["Sn", -1.92, -1.86, 3.1], ["Sn", -1.92, 1.87, 3.1]]}}}, "notes": {"on all the methods": ["Charges from +2 to −2 were calculated, in a supercell of 48 atoms whose images lie 9.7 Å apart. There, at one mean-value k-point, away from Γ, VASP relaxed 31 defect structures with PBEsol, and then, with r²SCAN+rVV10, the best at each charge that the defect held. A relaxation stops, often at its first step in the second functional, once it is predicted to gain under 4 meV more in the first or 8 meV in the second (16 after its first step), and that gain is counted. One that runs out of steps may have up to 50 meV left. The size correction (after Kumagai and Oba) uses a static permittivity of 13 to 22 by axis. That permittivity may not be converged. Of the structures in PBEsol, 12 began from random distortions, at charges of +2, +1 and 0. Where PBEsol left other forms near the best there, the lowest few were relaxed in r²SCAN+rVV10 too. Last, three in PBEsol began from the best structure of a nearby charge. That stage, with its finds carried to nearby charges, lowered the first supercell's own state by 0.09 eV at 0.", "An electron that might trap itself beside it wasn't sought.", "Only the nearest neighbours are listed, so longer bonds may be left out.", "Every value leaves out spin–orbit coupling.", "The host was relaxed with its symmetry kept. On a coarser k-mesh that both codes took, VASP's gap with the supercell's PAW files differs from our DFT code's in HSE06 by +0.017 eV (+6.2%), and in DD-RSH-CAM by +0.030 eV (+8.4%).", "DD-RSH-CAM's share of exact exchange comes from the electronic permittivity in r²SCAN, and wasn't made self-consistent. Fitted to the screening in the random-phase approximation on r²SCAN's bands, its inverse range is 1.30 Å⁻¹.", "The search can still miss a lower structure. In 91 settled defects of a random sample, twelve further random starting structures at each charge that they held lowered the least energy at some Fermi level by over 0.1 eV in 11, in r²SCAN's first supercell. The median of those falls was 0.4 eV (17% of the gap), and the largest 1.9 eV. Counting unstable charges too, 27 of 424 states fell by over 0.1 eV. This record's values include no such further random structures.", "At a charge of 0, the stage with random starts replaced the search's earlier state, for a gain of under 0.5 eV. That earlier state didn't go on to any larger supercell or hybrid, where it could be the lower. ", "To scale any error here, 0.1 eV is 37% of this crystal's gap in HSE06. The tests and other runs of ours that the methods' notes cite mostly used earlier builds of the programs."], "on r²SCAN+rVV10": ["Aligned by the mean electrostatic potential, HSE06's valence-band top lies 0.16 eV below r²SCAN+rVV10's, and its conduction-band bottom 0.08 eV above r²SCAN+rVV10's, whose gap is 0.03 eV with the supercell's settings. Since its bands meet or nearly do, r²SCAN+rVV10's edges needn't be the same states as HSE06's, so whatever rests on them is rough. Unless it is said below, a deep level stays put while those edges move, so its depth changes by that edge's shift.", "With r²SCAN+rVV10, VASP also relaxed the states that are stable or nearly so in a larger supercell, of 100 atoms whose images lie 12.3 Å apart, and corrected them likewise. That changed their energies by −0.04 eV at +2, 0.00 eV at +1 and +0.05 eV at 0. In that cell they and the perfect crystal were last relaxed with four k-points in place of one, which by itself changed their energies by up to 0.03 eV. The results include those changes, while the structures are the first cell's. Any other charge takes the change of the nearest one that was repeated. Counting from the valence-band top, the first cell alone gave (+1/0) at 0.26 eV.", "The level (+1/0) isn't given: a further electron may well be held like the one before it, but this method can't show how deeply. It isn't known whether the defect can turn negative.", "At a charge of +1, with one unpaired electron and 38% of the atoms' spin on one Si, it has 4 O at 1.79 Å, where Sn had 4 O at 2.22 Å, and lies 0.6 Å off the site.", "At a charge of +2 it or the atoms near it can rearrange, but the best such structure that was found misses being stable by 0.06 eV where it comes nearest: it has 4 O at 1.70 Å, where Sn had 4 O at 2.22 Å, and lies 1.2 Å off the site.", "These energies put the crystal 40 meV per atom above its competing phases of other formulas, so it is taken as level with them, which narrows the chemical potentials' range or fixes them.", "These further numbers aren't settled. By r²SCAN+rVV10's own states, at +2, +1 and 0, (+1/0) lies 0.04 eV inside the conduction band.", "These numbers aren't settled, and are only for information. With the Fermi level at the valence-band top, the formation energy came out at 3.47 eV or less at a charge of 0. A bound isn't a run's energy, but that of the next charge with a weakly bound carrier added.", "O₂ is taken as no richer than at 1000 K and 1 bar, and all else is at 0 K.", "The chemical potentials rest on energies at 0 K in r²SCAN+rVV10, by our DFT code, of the elements, the host and any competing phases, each relaxed within its symmetry and searched for lower magnetic states in small cells. Those phases were picked from lists of known and predicted crystals by earlier calculations and learned potentials' estimates, so one may have been missed. Unmeasured cells that seem to be only the host with a little of the guest weren't counted."], "on HSE06": ["Our DFT code then relaxed the perfect cell and four of the defect's structures in HSE06, on the same lattice but without dispersion forces. The perfect cell's atoms moved by up to 0.02 Å, which gained 0.05 eV, and the defect's structures were given the same moves beforehand. The valence-band top and the gap of 0.33 eV are HSE06's by our DFT code for the crystal's own cell, whose atoms were relaxed likewise, but on a k-mesh and with its symmetry kept. That widened the gap by 0.06 eV.", "A carrier that is widely spread in r²SCAN isn't shown to be localised in the hybrid. Such an electron's level is less sure.", "At each structure's end our DFT code searched for a lower electronic state, with the net spin free. The atoms were held in that search, so it can miss a state that is lower only once they have moved. For the states that count it found none more than 0.03 eV lower.", "With r²SCAN+rVV10, VASP also relaxed the states that are stable or nearly so in a larger supercell, of 100 atoms whose images lie 12.3 Å apart, and corrected them likewise. That changed their energies by −0.04 eV at +2, 0.00 eV at +1 and +0.05 eV at 0. In that cell they and the perfect crystal were last relaxed with four k-points in place of one, which by itself changed their energies by up to 0.03 eV. HSE06 wasn't run in that cell, and its energies at those charges are given the same changes. Any other charge takes the change of the nearest one that was repeated.", "As the Fermi level rises through the gap, the defect's charge goes from +2 to +1, then 0. (+2/+1) lies 0.21 eV above the valence-band top and 0.12 eV below the conduction-band bottom. (+1/0) lies 0.26 eV above the valence-band top and 0.07 eV below the conduction-band bottom. No negative state was found to be stable in the gap.", "Counting from the valence-band top, the study from r²SCAN+rVV10's energies, in HSE06's gap of 0.27 eV on r²SCAN's structure, has (+1/0) not settled.", "At a charge of 0, it has 3 O at 1.75 Å, where Sn had 4 O at 2.21 Å (of which 1 O is now 2.76 Å away), and lies 0.4 Å off the site. At a charge of +1, with one unpaired electron and 50% of the atoms' spin on one Si, it has 4 O at 1.77 Å, where Sn had 4 O at 2.21 Å, and lies 0.6 Å off the site. At a charge of +2, it has 4 O at 1.69 Å, where Sn had 4 O at 2.21 Å, and lies 1.3 Å off the site.", "The defect's own relaxation in HSE06 gained 0.03 eV at +2, 0.02 eV at +1 and 0.07 eV at 0.", "That near the valence-band top, and at so high a charge, (+2/+1) may not lie in the gap at all, given the error of the correction for the cell's size.", "The charge +1 is stable by only 0.03 eV, which is within this method's error, so it may not be stable at all."], "on DD-RSH-CAM": ["Our DFT code then relaxed the perfect cell and four of the defect's structures in DD-RSH-CAM, on the same lattice but without dispersion forces. The perfect cell's atoms moved by up to 0.03 Å, which gained 0.26 eV, and the defect's structures were given the same moves beforehand. The valence-band top and the gap of 0.56 eV are DD-RSH-CAM's by our DFT code for the crystal's own cell, whose atoms were relaxed likewise, but on a k-mesh and with its symmetry kept. That widened the gap by 0.20 eV. DD-RSH-CAM's share of exact exchange falls from 100% at short range to 13% at long range, which is the inverse of the crystal's electronic permittivity, and is half way between at 0.4 Å.", "A carrier that is widely spread in r²SCAN isn't shown to be localised in the hybrid. Such an electron's level is less sure. The levels beside a charge of 0 aren't settled.", "At each structure's end our DFT code searched for a lower electronic state, with the net spin free. The atoms were held in that search, so it can miss a state that is lower only once they have moved. For the states that count it found none more than 0.03 eV lower.", "With r²SCAN+rVV10, VASP also relaxed the states that are stable or nearly so in a larger supercell, of 100 atoms whose images lie 12.3 Å apart, and corrected them likewise. That changed their energies by −0.04 eV at +2, 0.00 eV at +1 and +0.05 eV at 0. In that cell they and the perfect crystal were last relaxed with four k-points in place of one, which by itself changed their energies by up to 0.03 eV. DD-RSH-CAM wasn't run in that cell, and its energies at those charges are given the same changes. Any other charge takes the change of the nearest one that was repeated.", "As the Fermi level rises through the gap, the defect's charge seems to go from +2 to 0. (+2/0) isn't settled, and came out 0.38 eV above the valence-band top and 0.18 eV below the conduction-band bottom. It takes more than one electron at once, but there the charge +1 lies 0.04 eV higher, so near that a negative U isn't shown. No negative state was found to be stable in the gap.", "Counting from the valence-band top, the study from r²SCAN+rVV10's energies, in HSE06's gap of 0.3 eV, has (+1/0) not settled.", "At a charge of 0, it has 3 O at 1.71 to 1.74 Å, where Sn had 4 O at 2.20 Å (of which 1 O is now 2.83 Å away), and lies 0.5 Å off the site. At a charge of +2, it has 4 O at 1.67 Å, where Sn had 4 O at 2.20 Å, and lies 1.2 Å off the site.", "The defect's own relaxation in DD-RSH-CAM gained 0.06 eV at +2, 0.04 eV at +1 and 0.13 eV at 0.", "The following capture's numbers are only for information, and aren't settled, since one of its two states isn't counted as stable. At a charge of 0 the defect can capture a hole from the valence-band top, which frees 0.34 eV. Its luminescence isn't settled, since a carrier has a wide orbital, which in so small a cell gains too much by exchange with itself, so these numbers are only for information. The atoms then move, by 6.6 amu^½ Å in mass-weighted distance, and give 0.32 eV to phonons, so the emission peaks at 0.02 eV. Of that relaxation, 0.08 eV is the correction for the cell's size, mostly for the ions' polarisation beyond it. The motion and its forces are only those within the cell. By the forces that set off that motion, the phonons' mean energy is 29 meV, and so the Huang–Rhys factor is 11. That makes the band 0.23 eV wide at half its height in the cold, and 0.32 eV at 300 K. The two states' parabolas cross 0.00 eV up, which is the classical barrier to capture without light. Any error in DD-RSH-CAM's gap passes into these energies. This capture is at the level (+1/0), 0.34 eV above the valence-band top and 0.22 eV below the conduction-band bottom. That isn't among the levels above, since the state at a charge of +1 misses being stable by 0.04 eV where it comes nearest. In that state, with one unpaired electron and 49% of the atoms' spin on one Si, it has 4 O at 1.76 Å, where Sn had 4 O at 2.20 Å, and lies 0.7 Å off the site.", "In our tests on oxides of Zn, Cd or main-group metals, DD-RSH-CAM's gap was usually wider than the measured one, in nine of them by 0.7 eV on average. So this gap may be too wide, and levels may lie nearer one edge or both than is given."]}, "run_times": ["HSE06 single point, with a search for lower states, in our DFT code (48 atoms): 163 s on 8 vCPUs (AMD EPYC).", "HSE06 relaxation, with a search for lower states, in our DFT code, 5 runs (48 atoms): 127 to 379 s each on 8 vCPUs (AMD EPYC, Intel Xeon).", "HSE06 band edges of the host in our DFT code (4 atoms): 5 s on 16 vCPUs (AMD EPYC).", "HSE06 relaxation of the host's own cell in our DFT code (4 atoms): 30 s on 8 vCPUs (Intel Xeon).", "HSE06 band edges of the host in our DFT code (4 atoms): 15 s on 8 vCPUs (AMD EPYC).", "DD-RSH-CAM single point, with a search for lower states, in our DFT code, 2 runs (48 atoms): 249 to 657 s each on 8 vCPUs (AMD EPYC, Intel Xeon).", "DD-RSH-CAM relaxation, with a search for lower states, in our DFT code, 5 runs (48 atoms): 233 to 757 s each on 8 vCPUs (AMD EPYC, Intel Xeon).", "DD-RSH-CAM band edges of the host in our DFT code (4 atoms): 12 s on 16 vCPUs (AMD EPYC).", "DD-RSH-CAM relaxation of the host's own cell in our DFT code (4 atoms): 20 s on 8 vCPUs (AMD EPYC).", "DD-RSH-CAM band edges of the host in our DFT code (4 atoms): 45 s on 8 vCPUs (Intel Xeon).", "HSE06 single point of a reference in our DFT code, 2 runs (2 atoms): 11 to 22 s each on 8 vCPUs (AMD EPYC).", "r²SCAN+rVV10 single point, with a search for lower states, in our DFT code, 2 runs (48 atoms): 29 to 59 s each on 8 vCPUs (AMD EPYC).", "r²SCAN+rVV10 single point of a reference in our DFT code, 2 runs (2 atoms): 4 s each on 8 vCPUs (AMD EPYC, Intel Xeon)."]}